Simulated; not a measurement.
{"formula": "HfRhBi", "space_group": "F-43m", "property": "spin–orbit splittings at the band edges", "method": {"name": "r²SCAN with spin–orbit coupling", "program": "dft", "known_error": "In our tests on 11 semiconductors with no atom heavier than tellurium, r²SCAN's split-off energies were typically 5% under the measured ones (in Carrier and Wei, arXiv:cond-mat/0403409), while its gaps are usually too narrow, and its spin splittings have had only one test against measurement (Sakano et al., arXiv:1205.3005)."}, "notes": ["The bands, and so the gap, were made self-consistent with spin–orbit coupling, with no atom moved.", "Coordinates of k are in the reciprocal axes of the conventional cell.", "The remaining notes are on the crystal's structure and ground state.", "The ground state's two gaps alone don't show whether spin–orbit coupling has inverted the bands.", "Without spin–orbit coupling, the gap in r²SCAN of a compound of Pb, Bi or Po can be far wider than the real one, as it is in PbTe and Bi₂Te₃."], "caution": "Some of these results are doubtful; see the notes after them.", "structure": {"cell": {"a": 6.379}, "sites": [["Hf", "4a", 0, 0, 0], ["Rh", "4c", 0.25, 0.25, 0.25], ["Bi", "4b", 0.5, 0.5, 0.5]], "relaxed_in": "r²SCAN", "starting_structure": "a calculated one, made by putting other elements into a structure from the Materials Project or the Crystallography Open Database and relaxing it with the learned potential PET-OMat"}, "values": {"r²SCAN_gap_without_the_coupling_eV": 0.52, "r²SCAN_gap_with_the_coupling_eV": 0.54, "valence_top_at": "near k = (0.01, 0.01, 0.01)", "conduction_bottom_at": "Γ", "valence_split_off_energy_eV": 0.21, "valence_spin_splitting_meV": 10, "conduction_spin_splitting_meV": 0, "conduction_spin_splitting_coefficient_α_eV_Å": "under 0.05"}, "ground_state": {"method": "r²SCAN", "program": "dft", "energy_above_hull_meV_per_atom": 0, "magnetic_order": "none"}, "notes_on_the_results": {"notes": ["In so narrow a gap the coupling may have inverted the bands, which this calculation doesn't check.", "Without the coupling, the valence edge at Γ is a threefold level. With it, the edge there is fourfold, counting spins, and a twofold level lies 214 meV lower, which is the split-off energy.", "Without the coupling, the conduction edge isn't a threefold level that lies clear of the other bands, so it gets no split-off energy.", "Spins at the valence edge: the band's two branches lie 10 meV apart. The edge lies 0.024 Å⁻¹ from Γ, where time reversal makes them meet, and 3.2 meV higher than the band there. At Γ the level is fourfold, or nearly, so no one linear coefficient describes it. In the directions that were tried, a step of 0.004 Å⁻¹ parts the two levels nearest the gap as an α of up to 0.11 eV Å would, which doesn't count.", "Spins at the conduction edge: the band's two branches lie within 1 meV of each other. Near Γ they have no splitting that is linear in k, or one with a coefficient under 0.05 eV Å."]}, "run_times": {"this_property": ["r²SCAN+SOC single point with band energies (3 atoms, 6×6×6 k-mesh, with a search for the band edges over many further k-points): 12 s on 4 vCPUs (AMD EPYC)."]}}